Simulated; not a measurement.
{"formula": "SiS2", "space_group": "P2_1/c", "property": "dielectric response", "method": {"name": "r²SCAN perturbation theory for the field, and r²SCAN+rVV10 finite displacements for the vibrations, at 0 K", "program": "dft", "known_error": "In our tests against measurements, in r²SCAN, electronic permittivities of main-group and closed-shell compounds were typically 4% too high (65 crystals), and static ones under 20 were 4% off (85, mostly measured at room temperature)."}, "notes": ["The indices and the reflectance, at normal incidence, hold well below the gap and above the vibrations, and the polarisability is by Clausius and Mossotti's relation. A single permittivity is a mean over directions, and the single index and the reflectance follow from the mean electronic permittivity. The principal indices are listed lowest first, and the birefringence is their spread.", "Tensors have x along a and y in the plane of a and b, and a Born tensor is that of the atom at its site's listed position, with a row for each direction of the field. An element's sites are numbered in the structure's order.", "The listed frequencies are harmonic, at Γ and transverse, with each degenerate set given once. Stability away from Γ wasn't calculated.", "The remaining notes are on the crystal's structure and ground state.", "The gap in r²SCAN+rVV10 is typically 20 to 30% too narrow, by our tests."], "values": {"static_permittivity": 5.69, "electronic_permittivity": 4.36, "ionic_permittivity": 1.33, "refractive_index": 2.09, "principal_refractive_indices": [1.929, 2.128, 2.198], "birefringence": 0.269, "reflectance_below_the_gap": 0.124, "electronic_polarisability_Å3_per_formula_unit": 8.66, "static_permittivity_tensor": [[4.15, 0, -0.4], [0, 6.27, 0], [-0.4, 0, 6.65]], "electronic_permittivity_tensor": [[3.73, 0, -0.08], [0, 4.53, 0], [-0.08, 0, 4.83]], "born_charges_e": [{"site": "Si", "mean": 2.49, "tensor": [[1.56, 0.62, -0.09], [0.83, 2.93, 0.83], [-0.07, -0.48, 2.99]]}, {"site": "S1", "mean": -1.12, "tensor": [[-0.97, 0.2, -0.16], [0.31, -1.52, 0.48], [-0.2, 0.14, -0.87]]}, {"site": "S2", "mean": -1.37, "tensor": [[-0.59, 0.31, 0.25], [0.3, -1.41, -0.59], [0.27, -0.6, -2.12]]}], "infrared_active_frequencies_cm-1": [117, 123, 125, 172, 180, 227, 273, 350, 387, 480, 487, 525, 548, 583, 603], "permittivity_that_each_adds": [0.0, 0.0, 0.02, 0.07, 0.02, 0.12, 0.0, 0.0, 0.06, 0.47, 0.37, 0.05, 0.04, 0.03, 0.08], "other_optical_frequencies_cm-1": [83, 99, 121, 148, 148, 183, 205, 233, 258, 304, 407, 424, 435, 439, 480, 536, 588, 590], "highest_polar_longitudinal_frequency_cm-1": 623}, "measured": ["Measured on SiS2 (bulk chain structure of edge-sharing tetrahedra, Ibam): highest zone-centre phonon 630 cm⁻¹ (Raman)."], "structure": {"cell": {"a": 6.191, "b": 7.816, "c": 5.843, "beta": 103.74}, "sites": [["Si", "4e", 0.1223, 0.1352, 0.117], ["S", "4e", 0.2287, 0.6064, 0.5114], ["S", "4e", 0.252, 0.1412, 0.4902]], "relaxed_in": "r²SCAN+rVV10", "starting_structure": "a calculated one from the Materials Project"}, "ground_state": {"method": "r²SCAN+rVV10", "program": "dft", "energy_above_hull_meV_per_atom": 0, "magnetic_order": "none"}, "notes_on_the_results": {"notes": ["Light that passes straight through the layers has indices of 2.128 and 2.189, which differ by 0.061.", "Of the 1.33 that the ions add to the mean permittivity, 0.47 comes from the vibration at 480 cm⁻¹ (kinetic energy 51% Si and 49% S), 0.37 from that at 487 cm⁻¹ (55% Si and 45% S) and 0.12 from that at 227 cm⁻¹ (76% S and 24% Si). The polar vibrations' mean frequency, weighted by what each adds and taken over inverse squares, is 362 cm⁻¹. That leaves out those under 172 cm⁻¹, which together add only 0.02.", "The lowest optical vibration's kinetic energy is 78% S and 22% Si, and the highest one's 62% Si and 38% S.", "The structure's symmetry forbids piezoelectricity."]}, "run_times": {"this_property": ["r²SCAN+rVV10 finite-difference Γ-point phonons with their ground state (12 atoms, 36 k-points): 5.0 min on 16 vCPUs (AMD EPYC).", "r²SCAN DFPT permittivity and Born charges with their ground state (12 atoms, 36 k-points, 144-point k-mesh for the field's response in a reduced basis): 77 s on 16 vCPUs (Intel Xeon).", "Together these used 1.7 vCPU-hours."]}}